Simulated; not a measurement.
{"formula": "SrRuGe3", "space_group": "I4mm", "property": "electric field gradients and quadrupole couplings", "method": {"name": "r²SCAN", "program": "dft", "known_error": "In our tests on 74 crystals, 83 quadrupole couplings of various elements lay typically 10% from the measured ones, and within 25% four times in five, though small ones can be far off."}, "notes": ["The gradients are for atoms at rest. Vzz is the tensor's principal value of largest size. A coupling is the size of eQVzz/h, for the isotope's tabulated quadrupole moment Q (Stone, IAEA, INDC(NDS)-0833, 2021). A site's number counts its element's sites in the structure's order."], "caution": "Some of these results are doubtful; see the notes after them.", "values": {"sites": {"Sr": {"Vzz_1e21_V_per_m2": 1.37, "asymmetry": 0.0, "isotope": "87Sr", "quadrupole_coupling_size_MHz": 10.1, "highest_NQR_line_MHz": 1.69}, "Ru": {"Vzz_1e21_V_per_m2": 3.31, "asymmetry": 0.0, "isotope": "101Ru", "quadrupole_coupling_size_MHz": 36.8, "highest_NQR_line_MHz": 11.0}, "Ge1": {"Vzz_1e21_V_per_m2": -9.65, "asymmetry": 0.0, "Vzz_axis": "along c (towards a neighbouring Ru)", "isotope": "73Ge", "quadrupole_coupling_size_MHz": 45.8, "highest_NQR_line_MHz": 7.63}, "Ge2": {"Vzz_1e21_V_per_m2": 18.6, "asymmetry": 0.21, "Vzz_axis": "at right angles to c", "isotope": "73Ge", "quadrupole_coupling_size_MHz": 88.1, "highest_NQR_line_MHz": 14.6}}}, "structure": {"cell": {"a": 4.47, "c": 10.153}, "sites": [["Sr", "2a", 0, 0, 0], ["Ru", "2a", 0, 0, 0.3484], ["Ge", "2a", 0, 0, 0.5829], ["Ge", "4b", 0, 0.5, 0.2464]], "relaxed_in": "r²SCAN", "starting_structure": "a calculated one from the Alexandria database"}, "ground_state": {"method": "r²SCAN", "program": "dft", "energy_above_hull_meV_per_atom": 63, "magnetic_order": "none"}, "notes_on_the_results": {"notes": ["By Löwdin's projections, Ge1's p orbital along the axis of Vzz holds 0.93 electrons, and the two across it 0.87 each on average; Ge2's p orbital along the axis of Vzz holds 0.69 electrons, and the two across it 0.96 each on average. These counts move charge from anions to cations, so they compare only between sites with like neighbours, and to about 0.03 electron. In our tests such counts followed large changes of a gradient, but not always those of about 10%.", "At Sr and Ru, a coarser mesh of k-points may change the gradient by up to a quarter, or by 0.04 × 10²¹ V/m² where it is small."]}, "run_times": {"this_property": ["r²SCAN single point with electric field gradients, 2 runs (5 atoms): 22 s (2,025 k-points) and 43 s (3,888 k-points) on 4 vCPUs (AMD EPYC).", "r²SCAN single point (5 atoms, 864 k-points): 21 s on 4 vCPUs (AMD EPYC).", "Together these used 5.7 vCPU-minutes."]}}